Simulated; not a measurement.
{"formula": "Sr3WO6", "space_group": "Cc", "property": "surface energy and band edges", "of": {"face": "(0 0 1)", "terminations": ["Sr, with Sr at 0.42 Å, O at 0.80 Å, SrO at 1.05 Å, SrO3 at 1.21 Å, 2 O at 1.63 Å, Sr at 1.77 Å, O at 1.91 Å, W3O2 at 2.45 Å, O at 3.05 Å and O at 3.39 Å beneath it as cut", "Sr, with SrO4 at 0.65 Å beneath it as cut"]}, "method": {"name": "r²SCAN on a slab", "program": "dft"}, "notes": ["The cut breaks 23.6 Sr–O (2.37 to 2.87 Å) bonds per nm², for the two new faces together.", "The slab's two sides differ, so its energy and stress are their means, and any pair of numbers is in the order of the terminations.", "The slab is bare and stoichiometric. A learned potential (PET-OMat) chose its cut.", "The values leave out spin–orbit coupling.", "The remaining notes are on the crystal's structure and ground state.", "In a wide-gap oxide of Ti, V, Nb, Ta, Mo or W, the gap in r²SCAN is typically 0 to 15% below the measured edge of absorption, by our tests."], "caution": "Some of these results are doubtful; see the notes after them.", "structure": {"cell": {"a": 10.074, "b": 17.693, "c": 10.182, "beta": 108.66}, "sites": [["Sr", "4a", 0, 0.0674, 0], ["Sr", "4a", 0.0606, 0.259, 0.8729], ["Sr", "4a", 0.0664, 0.1046, 0.3821], ["Sr", "4a", 0.1001, 0.4251, 0.4006], ["Sr", "4a", 0.3269, 0.4051, 0.124], ["Sr", "4a", 0.335, 0.2645, 0.6063], ["Sr", "4a", 0.3382, 0.0918, 0.1838], ["Sr", "4a", 0.4192, 0.223, 0.9697], ["Sr", "4a", 0.4344, 0.0756, 0.5438], ["W", "4a", 0.2027, 0.0846, 0.7504], ["W", "4a", 0.2052, 0.4179, 0.7557], ["W", "4a", 0.2107, 0.2542, 0.2606], ["O", "4a", 0.0429, 0.382, 0.6104], ["O", "4a", 0.049, 0.0235, 0.7591], ["O", "4a", 0.0768, 0.156, 0.6282], ["O", "4a", 0.0905, 0.4148, 0.8762], ["O", "4a", 0.0923, 0.1701, 0.1723], ["O", "4a", 0.1028, 0.3165, 0.1215], ["O", "4a", 0.1184, 0.2708, 0.393], ["O", "4a", 0.1503, 0.4805, 0.1982], ["O", "4a", 0.2006, 0.137, 0.9156], ["O", "4a", 0.2052, 0.0276, 0.5826], ["O", "4a", 0.2728, 0.316, 0.8165], ["O", "4a", 0.3098, 0.4119, 0.6287], ["O", "4a", 0.3197, 0.1755, 0.3923], ["O", "4a", 0.3421, 0.333, 0.3598], ["O", "4a", 0.3403, 0.0122, 0.8515], ["O", "4a", 0.3435, 0.2375, 0.1661], ["O", "4a", 0.3542, 0.4579, 0.9083], ["O", "4a", 0.3646, 0.1434, 0.7425]], "relaxed_in": "r²SCAN", "starting_structure": "a calculated one from the Materials Project", "slab": {"atoms": 180, "thickness_A": 28.9, "surface_cell": {"a": 10.07, "b": 10.18, "gamma": 60.3}}}, "values": {"mean_surface_energy_J_per_m2": null, "ionisation_energy_eV": null, "electron_affinity_eV": null}, "ground_state": {"method": "r²SCAN", "program": "dft", "energy_above_hull_meV_per_atom": 0, "magnetic_order": "none"}, "notes_on_the_results": {"notes": ["As cut, the slab has an electric field inside, from a polar cut or from charge that passes between its sides, and it wasn't relaxed. Another termination of this face needn't have one. Such a field tilts a slab's levels, and makes its energy depend on its thickness. So its figures are unreliable, and none is given as a value."], "on_the_method": {"known_error": "None applies, since it gives no value."}}, "run_times": {"this_property": ["The learned potential PET-OMat, first guess at the structure, which DFT may not use (60 atoms): 21 s on 4 vCPUs (AMD EPYC).", "The learned potential PET-OMat, screening and relaxations of candidate slabs, 9 runs: from 10 s (at most 128 atoms) to 16 min (at most 200 atoms, 7 faces) on 16 vCPUs (AMD EPYC), summing to 46 min.", "r²SCAN single point, 27 runs: from 15 s (60 atoms, 12 k-points) to 25 min (180 atoms, 36 k-points, cell with vacuum) on 16 vCPUs (AMD EPYC), summing to 3.1 h.", "r²SCAN single point, 4 runs (300 atoms, 20 k-points, cell with vacuum): 31 to 42 min each on 32 vCPUs (Intel Xeon), summing to 2.5 h.", "r²SCAN relaxation in a fixed cell, 2 runs (4 k-points, cell with vacuum): 1.8 min (120 atoms, 7 steps) and 5.8 min (180 atoms, 14 steps) on 16 vCPUs (AMD EPYC).", "r²SCAN single point with band energies, 2 runs: 14 s (60 atoms, 8 k-points, bands at 1 k-point) and 7.0 min (180 atoms, 4 k-points, bands at 14 k-points, cell with vacuum) on 16 vCPUs (AMD EPYC).", "HSE06 single point (60 atoms, 8 k-points): 30 s on 32 vCPUs (AMD EPYC).", "Together these used 146 vCPU-hours.", "These runs were for 10 cuts of its faces together."]}}